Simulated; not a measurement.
{"formula": "CaRu2P2", "space_group": "I4/mmm", "property": "Raman spectrum", "method": {"name": "harmonic modes at Γ, from force constants by perturbation theory in r²SCAN", "program": "The DFT code, with our own scripts for the modes and their symmetries", "known_error": "In our tests on 8 metals, half of 23 measured Raman lines were met within 2.1%, but three were 13 to 15% off."}, "notes": ["Only a few kinds of bond are examined in naming a mode's motion, so it may also stretch others.", "The lines' areas aren't calculated.", "The k-points can move a metal's low modes far: in our tests a denser mesh raised one by half in one metal, and made a large imaginary one real in another."], "caution": "Some of these results are doubtful; see the notes after them.", "structure": {"cell": {"a": 4.046, "c": 9.884}, "sites": [["Ca", "2a", 0, 0, 0], ["Ru", "4d", 0, 0.5, 0.25], ["P", "4e", 0, 0, 0.365]], "relaxed_in": "r²SCAN", "starting_structure": "a calculated one from the Materials Project"}, "values": {"lines_allowed_by_symmetry": 4, "strongest_line_cm-1": null, "strongest_line_percent_of_area": null, "strongest_line_efficiency_1e-9_per_cm_per_sr": null, "total_efficiency_1e-9_per_cm_per_sr": null, "lines": [{"frequency_cm-1": 158, "symmetry": "B1g", "kinetic_energy_and_motion": "Ru 100%"}, {"frequency_cm-1": 230, "symmetry": "Eg", "kinetic_energy_and_motion": "Ru 72%, P 28%"}, {"frequency_cm-1": 361, "symmetry": "Eg", "kinetic_energy_and_motion": "P 72%, Ru 28%; stretches Ru–P"}, {"frequency_cm-1": 380, "symmetry": "A1g", "kinetic_energy_and_motion": "P 100%"}], "optical_modes_by_where_symmetry_allows_them": {"Raman": "A1g + B1g + 2Eg", "infrared": "2A2u + 2Eu"}}, "ground_state": {"method": "r²SCAN", "program": "dft", "energy_above_hull_meV_per_atom": 0, "magnetic_order": "none"}, "notes_on_the_results": {"notes": ["In r²SCAN the crystal has no gap, so any laser would be in resonance.", "A separate calculation of its harmonic spectrum, by frozen waves, found no imaginary mode at its own wavevectors."]}, "run_times": {"this_property": ["r²SCAN DFPT Γ-point phonons with their ground state (5 atoms, 1,125 k-points): 99 s on 16 vCPUs (AMD EPYC)."]}}